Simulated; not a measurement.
{"property": "capture of carriers at a defect's level", "host": "α-quartz SiO₂", "formula": "SiO2", "space_group": "P3_221", "defect": "F on a site of O", "symbol": "F_O", "level": "(0/-1)", "method": "Every value is calculated by DFT, and not measured, in our plane-wave PAW DFT code. Each is under its method's name: the screened hybrid HSE06; DD-r²SCAN, which is r²SCAN with a share of 1/ε∞ = 0.417 of unscreened exact exchange; the middle-range hybrid HISS; or plain r²SCAN, whose gap is too narrow. The cell has 144 sites, on r²SCAN's lattice, with one mean-value k-point and smooth cutoffs centred on 510 eV (HSE06 and HISS) and 570 eV (DD-r²SCAN and r²SCAN). Each charge's start came from a search of many sites, shapes and spins in r²SCAN and HSE06, on an earlier build. HSE06 relaxed those starts. To find two states that a downhill path joins, one charge's structure is then given the other charge and relaxed. Each method relaxed both states at those spins, and followed each along the line through the minima, with closed shells kept unpolarised. Lower electronic states were searched for at both minima's structures, and not at the other points. The points take a looser SCF tolerance than the default, which moved a test's energy by under 0.2 meV. Where the carrier leaves its orbital on the defect, the difference of the two curves is extended as a straight line. Levels have Kumagai and Oba's correction (Phys. Rev. B 89, 195205), and count from that method's own band edges. The ions beyond the cell are added, as a second vibration that a point charge displaces, to the relaxation energies, Huang–Rhys factors, light, barriers and cross-sections. Cross-sections follow Alkauskas, Yan and Van de Walle (Phys. Rev. B 90, 075202), on each method's anharmonic curves. All take HSE06's electron–phonon coupling with the bands within 26 meV of the edge, uncorrected for the cell's charge, and a point charge's Sommerfeld factor at HSE06's harmonic mean mass. That analysis is by our own code. There is no spin–orbit coupling, dispersion term, vibrational entropy or narrowing of the gap by vibrations.", "lab_check": {"result": "This kind missed most of the marks that were set before it was compared with measurements. Only its levels passed. The figures are HSE06's, mostly for Si, Ge and GaN, and no gate oxide or silicon nitride was checked.", "levels": "Passed in HSE06 and DD-r²SCAN, and missed in the other two. 55 of 57 were found, and missed by 0.13 eV on average (10% of the gap), and by up to 0.67. DD-r²SCAN's missed by 0.13, HISS's by 0.18 and r²SCAN's by 0.28. Differences within a host missed by 0.14 eV, which is 90% of their mean size, though those over 0.2 eV had the right sign in 93% of pairs. The only three in oxides (Ga₂O₃ and ZnO) were all about 0.4 eV too shallow (34 to 71% of their depth). HSE06's gaps of GaN and AlN are 8% too narrow, and the other hybrids' 5 to 16% too wide. Oxides' gaps may be further off.", "relaxation_energies": "Missed. 20 were too large by 0.17 eV on average (53% of the measured mean), as an offset and not a factor, and the other hybrids' were larger still. In GaN about 0.07 eV of that comes from how the measured ones are defined. Changes within a host were good to 28%, and those over 0.1 eV had the right sign in 96% of pairs. Ten phonon energies were 37% too low, largely as they leave out the ions beyond the cell.", "light": "Missed. All 16 energies were too low, by 0.45 eV on average (17%; DD-r²SCAN's missed by 12% and HISS's by 11%) and by up to 1.3 in ZnO, though changes over 0.2 eV within a host all had the right sign. Ten widths in GaN were within 11% on average, but their order was unreliable.", "cross_sections": "Missed badly. 30 of 44 got a value. The 16 that release under three times their relaxation energy were off by a median factor of 10, and by up to 10⁵. The other 14 were off by a median factor of about 6,000, and by up to 10¹⁰ or more, nearly all too low, as were all 7 at attractive centres.", "barriers": "Missed. The cross-sections' own had a value for only 11, which missed by 0.02 eV on average, or as much as their size. Of the 16 classical barriers on the curves, 8 were under 0.1 eV, and the rest were 0.12 to 2.3 eV. So a high barrier or a small cross-section here doesn't show that the real capture is slow."}, "known_error": "A random sample, of 69 levels of 25 defects, was repeated in HSE06 in a cell about twice as large, at one k-point. In gaps over 2 eV the levels moved by 0.3% of the gap on average, the relaxation energies by 1.5% of their mean and the barriers by 5% of theirs. In narrower gaps those were 1.3%, 7% and 27%, the last mostly in a few cases. Cross-sections typically moved under twofold, but at worst by over 10⁵ (in Ge). By the later, fuller set of those repeats, about one in nine distances between the minima, and one in seven Huang–Rhys factors, moved by 10% or more. Searching 26 crossings in all coordinates changed their barriers by about 20% of their mean, and lowered 5 by over 0.1 eV. In a small cell, VASP's HSE06 repeated 172 sums of the two relaxation energies to 0.3% of their mean in the wider gaps, and to 0.5% in the narrower. In one more it ended in another electronic state, and was 55% higher. A barrier that rests on an extended curve is rough. Searching 61 defects again, with three times the random moves, found a lower state at 7 of their 183 stable charges (4%).", "definitions": "Q is the mass-weighted distance along the straight line from the higher charge's minimum (x = 0) to the lower's (x = 1). A charge's relaxation energy is its energy at the other's structure above its own minimum. Its phonon energy is from the cell's curvature along Q about that minimum, and its Huang–Rhys factor counts the phonons in its relaxation. A barrier on the curves is the least classical energy at which the two states meet, with the carrier at its band's edge. Tunnelling or a crossing off the line can make a real activation energy far lower, and a repulsive centre's field adds to it. Marcus's is (released − λ)²/4λ, for the mean relaxation energy λ, where the two are within twofold. A capture is inverted if it releases more than the final charge's relaxation energy. Light's energies are vertical ones, between the level and that band's edge. They're given where they lie in the gap and both charges keep the carrier on the defect, and don't show that it glows. A width is at half height, for a Gaussian. It takes one vibration along the line for all those in the cell, and so is narrower than they would give wherever soft and stiff ones both take part. A cross-section is for direct capture by many phonons alone, into one final structure, and is the coefficient over √(3kT/m), with the density-of-states mass. It leaves out capture through excited or hydrogen-like states, other vibrations, Auger capture and light, so a real one can be far larger. The carrier is taken to be in its band, though many oxides trap holes by themselves. A host's atom between the sites, with an empty site beside it, has sometimes just swung aside by about 1 Å, with its bonds whole. A small v is a vacancy.", "notes_with_values_in_HSE06_unless_they_name_another_method": ["Some of these results are doubtful; see the notes after them."], "band_gap_eV": {"HSE06": 7.82, "DD-r²SCAN": 10.58, "HISS": 8.97, "r²SCAN": 6.61}, "level_above_valence_band_eV": {"HSE06": 5.99, "DD-r²SCAN": 7.98, "HISS": 6.89, "r²SCAN": 5.21}, "distance_between_the_minima_u½Å": {"HSE06": 2.81, "DD-r²SCAN": 2.79, "HISS": 2.82, "r²SCAN": 2.81}, "longest_move_of_an_atom_Å": {"HSE06": 0.29, "DD-r²SCAN": 0.26, "HISS": 0.27, "r²SCAN": 0.27}, "part_of_each_relaxation_energy_from_ions_beyond_the_cell_eV": 0.33, "states": [{"charge": 0, "net_spin_μB": 1, "structure_in_HSE06": "One Si lies between the sites, with 3 O at 1.60 to 1.63 Å. One F lies on a 2-fold site of O, with 1 Si at 1.57 Å. A 4-fold site of Si is empty, 1.11 Å from the Si and 1.81 Å from the F. Those two atoms are 2.91 Å apart.", "relaxation_energy_eV": {"HSE06": 1.62, "DD-r²SCAN": 1.66, "HISS": 1.68, "r²SCAN": 1.55}, "phonon_energy_meV": {"HSE06": 36, "DD-r²SCAN": 37, "HISS": 37, "r²SCAN": 35}, "Huang_Rhys_factor": {"HSE06": 38.0, "DD-r²SCAN": 39.0, "HISS": 39.0, "r²SCAN": 38.0}}, {"charge": -1, "net_spin_μB": 0, "structure_in_HSE06": "One Si lies between the sites, with 3 O at 1.68 to 1.72 Å. One F lies 0.40 Å from a 2-fold site of O, with 1 Si at 1.56 Å. A 4-fold site of Si is empty, 1.39 Å from the Si and 1.89 Å from the F. Those two atoms are 3.27 Å apart.", "relaxation_energy_eV": {"HSE06": 1.62, "DD-r²SCAN": 1.71, "HISS": 1.73, "r²SCAN": 1.49}, "phonon_energy_meV": {"HSE06": 40, "DD-r²SCAN": 41, "HISS": 40, "r²SCAN": 38}, "Huang_Rhys_factor": {"HSE06": 35.0, "DD-r²SCAN": 37.0, "HISS": 37.0, "r²SCAN": 33.0}}], "electron_capture": {"reaction": "F_O(0) + e⁻ → F_O(-1)", "centre": "neutral", "energy_released_eV": {"HSE06": 1.83, "DD-r²SCAN": 2.6, "HISS": 2.08, "r²SCAN": 1.4}, "barrier_on_the_curves_eV": {"HSE06": 0.01, "HISS": 0.02, "r²SCAN": 0.0}, "Marcus's_barrier_eV": {"HSE06": 0.01, "DD-r²SCAN": 0.12, "HISS": 0.02, "r²SCAN": 0.0}, "emitted_light_eV": {"HSE06": 0.21, "DD-r²SCAN": 0.88, "HISS": 0.35}, "its_width_at_0_K_eV": {"DD-r²SCAN": 0.7}, "absorbed_light_that_frees_the_carrier_eV": {"HSE06": 3.45, "DD-r²SCAN": 4.26, "HISS": 3.76, "r²SCAN": 2.95}, "doubts_on_the_cross_section": "A value over 8.7e-14 cm² passes what s-wave scattering allows at 300 K, so it only shows that the capture is very fast.", "direct_multiphonon_cross_section_at_300_K_cm²": {"HSE06": 7.9e-14, "DD-r²SCAN": 5.2e-15, "HISS": 5.8e-14, "r²SCAN": 9.3e-14}, "its_range_among_the_hybrids_in_decades": 1.2, "in_HSE06": {"coupling_eV_per_u½Å": 0.095, "coupling_taken_at": "F_O(-1)", "Sommerfeld_factor_at_300_K": 1.0, "coefficient_at_300_K_cm³_per_s": 1.3e-06, "cross_section_cm²": {"150 K": 1.1e-13, "450 K": 6.3e-14}, "its_activation_energy_near_300_K_eV": -0.01}}, "hole_capture": {"reaction": "F_O(-1) + h⁺ → F_O(0)", "centre": "attractive", "energy_released_eV": {"HSE06": 5.99, "DD-r²SCAN": 7.98, "HISS": 6.89, "r²SCAN": 5.21}, "barrier_on_the_curves_eV": {"HSE06": "over 2.5", "DD-r²SCAN": "over 2.5", "HISS": "over 2.5", "r²SCAN": "over 2.5"}, "Marcus's_barrier_eV": {"HSE06": "over 2.5", "DD-r²SCAN": "over 2.5", "HISS": "over 2.5", "r²SCAN": 2.23}, "emitted_light_eV": {"HSE06": 4.37, "DD-r²SCAN": 6.32, "HISS": 5.21, "r²SCAN": 3.66}, "its_width_at_0_K_eV": {"HSE06": 0.7, "DD-r²SCAN": 0.71, "HISS": 0.71, "r²SCAN": 0.68}, "absorbed_light_that_frees_the_carrier_eV": {"HSE06": 7.61, "DD-r²SCAN": 9.7, "HISS": 8.62}, "doubts_on_the_cross_section": "In HSE06 the capture releases over three times its relaxation energy, where one vibration gives far too little, and other routes usually take over. An attractive centre often captures much faster through its hydrogen-like states.", "direct_multiphonon_cross_section_at_300_K_cm²": {"HSE06": "under 1e-24", "DD-r²SCAN": "under 1e-24", "HISS": "under 1e-24", "r²SCAN": "under 1e-24"}, "in_HSE06": {"coupling_eV_per_u½Å": 0.0096, "coupling_taken_at": "F_O(0)", "Sommerfeld_factor_at_300_K": 63.0}}, "agreement_between_methods": {"the_level_lies": {"in the gap's upper half": "HSE06, DD-r²SCAN, HISS and r²SCAN"}, "the_lower_barrier_on_the_curves_is": {"the electron's": "HSE06, DD-r²SCAN, HISS and r²SCAN"}, "the_electron's_capture_is": {"inverted": "HSE06, DD-r²SCAN and HISS", "not inverted": "r²SCAN"}, "the_hole's_capture_is": {"inverted": "HSE06, DD-r²SCAN, HISS and r²SCAN"}, "range_of_λ_among_the_hybrids_as_percent_of_its_mean": 5}, "atoms_in_HSE06": {"orbital_that_takes_the_carrier": "By Löwdin's projections at x = 0.5 and one k-point, which can make like atoms differ, it has 66% on Si1 (mostly p), 6% on O2 (mostly p), 6% on O3 (mostly p) and 6% on O1 (mostly p), and 1% on the half of the atoms that is furthest from the defect.", "bonds_and_near_distances_that_change_most_Å_from_0_to_-1": ["Si1–O3 1.634 → 1.724", "Si1–O2 1.634 → 1.719", "Si1–O1 1.599 → 1.678", "Si3–O3 1.617 → 1.586", "Si4–O2 1.614 → 1.587", "Si5–O5 1.605 → 1.632"], "columns": "atom | place at x = 0, in Å from the defect's middle | move to x = 1, in Å | moments at x = 0 and 1, in μB | Bader charges likewise", "nearest_atoms": ["F1 | -0.35 1.40 -0.63 | 0.12 0.10 -0.05 | 0.00 0.00 | -0.87 -0.87", "Si1 | 0.27 -1.20 0.55 | -0.02 -0.21 0.21 | 0.58 0.00 | 2.55 1.86", "Si2 | -1.37 1.85 -1.74 | 0.04 0.01 0.00 | 0.00 0.00 | 3.36 3.36", "O1 | -1.09 -0.56 1.12 | -0.01 0.13 -0.09 | 0.07 0.00 | -1.68 -1.68", "O2 | 1.52 -0.21 0.89 | -0.01 -0.04 0.04 | 0.07 0.00 | -1.67 -1.68", "O3 | 0.18 -1.40 -1.07 | 0.01 -0.03 0.10 | 0.07 0.00 | -1.67 -1.68", "Si3 | 1.11 -2.50 -1.81 | -0.02 0.03 0.04 | 0.02 0.00 | 3.34 3.34", "Si4 | 2.63 -0.52 2.02 | -0.01 -0.01 0.01 | 0.02 0.00 | 3.34 3.33", "O4 | 0.21 -3.58 3.05 | 0.03 -0.13 0.12 | 0.02 0.00 | -1.69 -1.71", "Si5 | 1.13 -2.47 3.76 | -0.01 0.00 -0.06 | 0.02 0.00 | 3.35 3.33", "O5 | 1.89 -3.11 5.02 | -0.05 0.04 0.02 | 0.00 0.00 | -1.68 -1.67"]}, "curves_in_HSE06": {"columns": "x | Q in u½Å | the cell's energy in eV above its own minimum, of F_O(0) | of F_O(-1). Brackets mark a point that the curve leaves out, as one charge's electrons are changing their state there or before it, and a dash one that wasn't obtained.", "points": ["-1.47 | -4.14 | 2.584 | (5.237)", "-1.08 | -3.03 | 1.398 | (4.089)", "-0.70 | -1.98 | 0.598 | (3.067)", "-0.33 | -0.94 | 0.136 | 2.101", "0.00 | 0.00 | 0.000 | 1.285", "0.25 | 0.70 | 0.077 | 0.760", "0.50 | 1.41 | 0.314 | 0.352", "0.75 | 2.11 | 0.716 | 0.091", "1.00 | 2.81 | 1.290 | 0.000", "1.31 | 3.69 | 2.252 | 0.149", "1.63 | 4.57 | 3.483 | 0.603", "1.95 | 5.49 | 5.020 | 1.396", "2.30 | 6.47 | 6.916 | 2.590"]}, "host_crystal": {"primitive_cell_Å": ["4.9192 0.0000 0.0000", "-2.4596 4.2602 0.0000", "0.0000 0.0000 5.4160"], "supercell_matrix": [[-2, 1, 0], [-2, -3, 0], [2, 1, 2]], "nearest_image_Å": 13, "means_over_directions_in_r²SCAN": {"optical_permittivity": 2.4, "static_permittivity": 4.5, "mean_longitudinal_optical_phonon_meV": 124}, "masses_of_one_band_and_valley_in_HSE06": {"electron": {"density_of_states": 0.49, "harmonic_mean": 0.49}, "hole": {"density_of_states": 4.2, "harmonic_mean": 3.0}}}, "notes_on_the_results": {"notes_with_values_in_HSE06_unless_they_name_another_method": ["F_O(0) is never the lowest charge (a negative U), by at least 0.28 eV: +1 and -1 are equal at 5.20 eV from the valence band's edge.", "This F_O(-1) lies 1.08 eV above the lowest that was found at that charge, and so is metastable. The level between the two charges' lowest states is at 4.91 eV from the valence band's edge.", "A level that involves a strongly relaxed state can depend on the cell. "]}, "run_times": ["HSE06 relaxation and search for lower electronic states in our DFT code, 4 runs (144 atoms): 15 to 27 s each on one H200.", "HSE06 in our DFT code: both charges' relaxations, the points of both curves, and the searches for lower electronic states (144 atoms): 146 s on one H200.", "HSE06 relaxation of the perfect supercell, and band edges in the primitive cell, in our DFT code (144 atoms): 15 s on one H200.", "HSE06 electron–phonon couplings with the band edges in our DFT code (144 atoms): 113 s on one H200.", "DD-r²SCAN in our DFT code: both charges' relaxations, the points of both curves, and the searches for lower electronic states (144 atoms): 188 s on one H200.", "DD-r²SCAN relaxation of the perfect supercell, and band edges in the primitive cell, in our DFT code (144 atoms): 16 s on one H200.", "HISS in our DFT code: both charges' relaxations, the points of both curves, and the searches for lower electronic states (144 atoms): 170 s on one H200.", "HISS relaxation of the perfect supercell, and band edges in the primitive cell, in our DFT code (144 atoms): 24 s on one H200.", "r²SCAN in our DFT code: both charges' relaxations, the points of both curves, and the searches for lower electronic states (144 atoms): 380 s on 32 vCPUs (AMD EPYC).", "r²SCAN relaxation of the perfect supercell, and band edges in the primitive cell, in our DFT code (144 atoms): 10 s on 32 vCPUs (AMD EPYC)."]}